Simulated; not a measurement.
{"formula": "YZrSi2", "space_group": "Pmc2_1", "property": "orbital make-up of the electronic states", "method": {"name": "r²SCAN, with Löwdin's projections of the states", "program": "our DFT code", "known_error": "In our tests on 61 crystals, our DFT code and VASP agreed within 0.05 eV on a centre and 1 point on a share nine times in ten, but another choice of orbitals often changes a share by 10 to 60% of itself, and typically moves a centre by 0.1 eV, or by 0.3 for an early metal's d and 0.7 for a metal's p."}, "notes": ["Our DFT code projects the states on free atoms' orbitals, made orthogonal by Löwdin's method, and our own script averages over energy, so counts and shares are approximate.", "A shell's centre is the mean energy of the middle 80% of its filled states, over all its element's atoms, and its marks are the means around their 10% and 90% points. Its count includes its share of the bonds, so a formally empty shell has one too.", "Energies are from the Fermi level, and states are counted down to −17 eV. A shell may have gaps between its marks, so its centre is a mean and needn't be a level. Weight in a distant band can pull a mark far out, and the centre too.", "Densities of states are of both spins, and are converged to about 5%, except beside narrow peaks and in dips. Those at the Fermi level are averaged over about 0.1 eV, so beside a steep edge they take in its tail.", "The rest of the states lies in shells that aren't named, such as most elements' outer s, or in no orbital, as between the atoms. Most metals' empty p shells aren't projected on, so their neighbours' counts and shares take in part of that weight.", "The d shell of Y is wide enough to take in part of the neighbours' states, so its weight in the filled states and at the Fermi level can be too high."], "values": {"filled_shells": {"Y 4d": {"electrons_per_atom": 2.4, "centre_eV": -2.34, "lower_mark_eV": -7.1, "upper_mark_eV": -0.4}, "Zr 4d": {"electrons_per_atom": 3.1, "centre_eV": -1.93, "lower_mark_eV": -5.7, "upper_mark_eV": -0.3}, "Si 3p": {"electrons_per_atom": 2.9, "centre_eV": -3.36, "lower_mark_eV": -6.9, "upper_mark_eV": -1.5}}, "states_at_the_fermi_level_per_eV_per_atom": 0.41, "mean_states_per_eV_per_atom_in_ranges_from_the_fermi_level": {"−1.5 to 0 eV": 0.54, "−0.3 to 0 eV": 0.45, "0 to 0.3 eV": 0.48, "0 to 1.5 eV": 0.44}, "shares_at_the_fermi_level_percent": {"Zr 4d": 49, "Y 4d": 31, "Si 3p": 12, "the rest": 8}, "states_at_the_fermi_level_per_eV_per_atom_of_its_element": {"Y 4d": 0.51, "Zr 4d": 0.81, "Si 3p": 0.095}}, "structure": {"cell": {"a": 3.783, "b": 5.532, "c": 7.47}, "sites": [["Y", "2a", 0, 0.1285, 0], ["Zr", "2b", 0.5, 0.373, 0.3577], ["Si", "2a", 0, 0.3901, 0.6373], ["Si", "2b", 0.5, 0.1283, 0.7141]], "relaxed_in": "r²SCAN", "starting_structure": "a calculated one from the Alexandria database"}, "ground_state": {"method": "r²SCAN", "program": "our DFT code", "energy_above_hull_meV_per_atom": 70, "magnetic_order": "none"}, "notes_on_the_results": {"notes": ["Within 1.5 eV of the Fermi level the density of states, per eV and atom and averaged over about 0.1 eV, is highest (0.81) at −1.10 eV. It stays above half of that from −1.33 to +0.33 eV. Within 1.5 eV of the Fermi level it is lowest (0.26) at +0.55 eV."]}, "run_times": {"this_property": ["Our DFT code, r²SCAN single point with density of states (8 atoms, 315 k-points, 1,836-point k-mesh for the density of states): 37 s on 16 vCPUs (Intel Xeon)."]}}